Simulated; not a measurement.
{"formula": "CaCuF5", "space_group": "C2/c", "property": "magnetic ground state among collinear orders", "method": {"name": "r²SCAN", "program": "dft", "known_error": "On insulators without a U in our tests, it told rightly whether a magnet has a net moment or is an antiferromagnet in 124 of 135, missed measured ordered moments by 0.4 μB on average, and gave an order to 9 of 22 that really have none. Its competing phases and elements may have used one too. Put on one zero, their energies agreed within 0.13 meV per atom in nine of ten, but about one magnetic run in fifty ended in another state."}, "notes": ["The moments are spins alone, and a site's is that within a sphere whose radius is about 0.4 of its atom's shortest bond.", "A label such as F3 counts that element's sites, in the structure's order."], "caution": "Some of these results are doubtful; see the notes after them.", "values": {"magnetic_order": "antiferromagnetic", "kind_of_order_is_decided_in_this_method": true, "net_moment_μB_per_formula_unit": 0.0, "site_moments_μB": {"Cu": [1.19, -1.19], "F3": [0.12, -0.12], "F2": [0.11, -0.11]}, "list_of_orders": [{"order": "the ground state's order (spins opposed in all of the Cu–Cu pairs at 3.75 Å, half at 5.47 Å and all at 6.37 Å)", "energy_meV_per_magnetic_atom": -115}, {"order": "spins opposed in all of the Cu–Cu pairs at 3.75 Å, half at 5.47 Å and none at 6.37 Å", "energy_meV_per_magnetic_atom": -114}, {"order": "spins opposed in half of the Cu–Cu pairs at 3.75 Å, 1/4 at 5.47 Å and none at 6.37 Å", "energy_meV_per_magnetic_atom": -61}, {"order": "parallel spins", "energy_meV_per_magnetic_atom": 0}]}, "structure": {"cell": {"a": 8.902, "b": 6.374, "c": 7.491, "beta": 114.98}, "sites": [["Ca", "4e", 0, 0.454, 0.25], ["Cu", "4a", 0, 0, 0], ["F", "4e", 0, 0.0663, 0.25], ["F", "8f", 0.0132, 0.293, 0.9747], ["F", "8f", 0.2278, 0.0221, 0.6173]], "relaxed_in": "r²SCAN", "starting_structure": "a calculated one from the Alexandria database"}, "ground_state": {"method": "r²SCAN", "program": "dft", "energy_above_hull_meV_per_atom": 9}, "notes_on_the_results": {"notes": ["By their coarse meshes of k-points, the list's energies can be several meV off.", "The crystal's relaxation began in space group P-1 with 14 atoms in the primitive cell, and ended within 0.03 Å of the higher symmetry of space group C2/c.", "Spins are opposed in all of the Cu–Cu pairs at 3.75 Å. The pairs that F bridges at over 140° are Cu–F–Cu at 3.75 Å (155°), all opposed.", "This is the lowest state found from 21 collinear starts. The list's distances and energies, per Cu, are from rougher runs with fewer k-points, on one structure close to the final one. With the two compared states relaxed and with the full k-points, this state lies 103 meV per Cu below parallel spins. The list leaves out further states, from +0.1 up.", "Without a U, the gap in r²SCAN of a compound with moments on an open d shell can be several times too narrow."]}}